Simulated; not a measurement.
{"formula": "Cu2ZrSe2S", "space_group": "C2/m", "property": "band gap", "method": {"name": "HSE06, without phonons or spin–orbit coupling, but for the values that name the coupling", "program": "dft", "known_error": "In our tests on nine compounds of Cu with an early transition metal, HSE06 was usually too wide, by 0.3 eV on average, and in two such oxides of Ag it was within 0.25."}, "notes": ["Coordinates of k are in the reciprocal axes of the conventional cell."], "structure": {"cell": {"a": 18.924, "b": 3.849, "c": 6.81, "beta": 96.5}, "sites": [["Cu", "4i", 0.0419, 0, 0.1677], ["Cu", "4i", 0.2906, 0, 0.5628], ["Zr", "4i", 0.3558, 0, 0.9564], ["Se", "4i", 0.2459, 0, 0.2183], ["Se", "4i", 0.4182, 0, 0.6383], ["S", "4i", 0.083, 0, 0.8566]], "relaxed_in": "r²SCAN", "starting_structure": "a calculated one from the Open Quantum Materials Database"}, "values": {"band_gap_eV": 1.19, "gap_type": "indirect", "valence_top_at": "Γ", "conduction_bottom_at": "zone-boundary point k = (0, 0, 0.5)", "least_direct_gap_eV": 1.44, "least_direct_gap_at": "zone-boundary point k = (0, 0, 0.5)", "band_gap_with_spin_orbit_eV": 1.16}, "ground_state": {"method": "r²SCAN", "program": "dft", "energy_above_hull_meV_per_atom": 0, "band_gap_eV": 0.65, "magnetic_order": "none"}, "notes_on_the_results": {"notes": ["The gap with spin–orbit coupling is HSE06's, less the 0.03 eV that the coupling takes from the gap in r²SCAN on this structure."]}, "run_times": {"this_property": ["HSE06 single point with band energies (12 atoms, 80 k-points, bands at 3 k-points): 48 s on 16 vCPUs (AMD EPYC).", "r²SCAN+SOC single point with band energies (12 atoms, 60 k-points, with a search for the band edges over many further k-points): 19 s on 16 vCPUs (AMD EPYC).", "Together these used 18 vCPU-minutes.", "Of these, the runs added for a study of the band edges with spin–orbit coupling (methods run: r²SCAN+SOC) used 5.1 vCPU-minutes.", "A calculation may also rest on runs that weren't added for it."]}}